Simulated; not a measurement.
{"formula": "MnPt9In2", "space_group": "P4/mmm", "property": "orbital make-up of the electronic states", "method": {"name": "r²SCAN, with Löwdin's projections of the states", "program": "our DFT code", "known_error": "In our tests on 61 crystals, our DFT code and VASP agreed within 0.05 eV on a centre and 1 point on a share nine times in ten, but another choice of orbitals often changes a share by 10 to 60% of itself, and typically moves a centre by 0.1 eV, or by 0.3 for an early metal's d and 0.7 for a metal's p."}, "notes": ["Our DFT code projects the states on free atoms' orbitals, made orthogonal by Löwdin's method, and our own script averages over energy, so counts and shares are approximate.", "A shell's centre is the mean energy of the middle 80% of its filled states, over all its element's atoms, and its marks are the means around their 10% and 90% points. Its count includes its share of the bonds, so a formally empty shell has one too.", "Energies are from the Fermi level, and states are counted down to −12 eV, or −17 for In 5s and In 5p. A shell may have gaps between its marks, so its centre is a mean and needn't be a level. Weight in a distant band can pull a mark far out, and the centre too.", "Densities of states are of both spins, and are converged to about 5%, except beside narrow peaks and in dips. Those at the Fermi level are averaged over about 0.1 eV, so beside a steep edge they take in its tail.", "The rest of the states lies in shells that aren't named, such as most elements' outer s, or in no orbital, as between the atoms. Most metals' empty p shells aren't projected on, so their neighbours' counts and shares take in part of that weight.", "These states are calculated without spin–orbit coupling, which would split In 5p and Pt 5d.", "The remaining notes are on the crystal's structure and ground state.", "r²SCAN can give a metal moments that are too large, or that the real one lacks, and can choose the wrong order."], "caution": "The crystal's structure or ground state is in some doubt; see the notes after the results.", "structure": {"cell": {"a": 3.983, "c": 11.934}, "sites": [["Mn", "1a", 0, 0, 0], ["Pt", "1c", 0.5, 0.5, 0], ["Pt", "2e", 0, 0.5, 0.5], ["Pt", "2h", 0.5, 0.5, 0.3301], ["Pt", "4i", 0, 0.5, 0.1595], ["In", "2g", 0, 0, 0.3304]], "relaxed_in": "r²SCAN", "starting_structure": "a calculated one from the Alexandria database"}, "values": {"filled_shells": {"Mn 3d": {"electrons_per_atom": 5.5, "centre_eV": -2.82, "lower_mark_eV": -5.1, "upper_mark_eV": -0.9}, "Pt 5d": {"electrons_per_atom": 9.0, "centre_eV": -3.25, "lower_mark_eV": -5.6, "upper_mark_eV": -1.0}, "In 5s": {"electrons_per_atom": 1.2, "centre_eV": -6.48, "lower_mark_eV": -9.2, "upper_mark_eV": -0.6}, "In 5p": {"electrons_per_atom": 2.1, "centre_eV": -4.76, "lower_mark_eV": -7.7, "upper_mark_eV": -1.6}}, "states_at_the_fermi_level_per_eV_per_atom": 0.85, "mean_states_per_eV_per_atom_in_ranges_from_the_fermi_level": {"−1.5 to 0 eV": 0.99, "−0.3 to 0 eV": 0.83, "0 to 0.3 eV": 0.67, "0 to 1.5 eV": 0.28}, "shares_at_the_fermi_level_percent": {"Pt 5d": 80, "Mn 3d": 4, "In 5s": 3, "In 5p": 2, "the rest": 11}, "states_at_the_fermi_level_per_eV_per_atom_of_its_element": {"Mn 3d": 0.36, "Pt 5d": 0.9, "In 5s": 0.17, "In 5p": 0.12}}, "ground_state": {"method": "r²SCAN", "program": "our DFT code", "energy_above_hull_meV_per_atom": 7, "magnetic_order": "ferromagnetic", "kind_of_order_is_decided_in_this_method": false}, "notes_on_the_results": {"notes": ["Within 1.5 eV of the Fermi level the density of states, per eV and atom and averaged over about 0.1 eV, is highest (1.48) at the lower end of that range. Within 1.5 eV of the Fermi level it is lowest (0.092) at +1.00 eV.", "The remaining notes are on the crystal's structure and ground state.", "The magnetic order is undecided, since the lowest states are too close to rank with confidence."]}, "run_times": {"this_property": ["Our DFT code, r²SCAN single point with density of states (12 atoms, 243 k-points, 1,734-point k-mesh for the density of states, spin-polarised): 51 s on 16 vCPUs (AMD EPYC)."]}}